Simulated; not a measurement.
{"formula": "Sc2AuGa", "space_group": "Fm-3m", "property": "optical response and colour of a metal", "method": {"name": "r²SCAN", "program": "dft", "known_error": "In our tests on 21 metals, its reflectance near 633 nm missed the measured one by 4 percentage points in the median, but by 19 to 28 in copper, TiN and AuAl₂, and in an earlier test by 38 in VN."}, "notes": ["The spectrum is that of independent particles, without local fields or spin–orbit coupling. The free electrons' damping isn't calculated, but taken as 0.1 eV. The transitions between bands are smeared by 0.1 eV, and their lifetimes, which would smooth peaks and dips, are left out.", "A reflectance is a flat surface's at normal incidence, and the colour is that of its mirror reflection in daylight. They and ε are means over polarisations. The film is free-standing and has that mean ε, and the sunlight is AM1.5G. The sphere is far smaller than the wavelength, and a value for a range is a mean over photon energy. The dip is the lowest clear local minimum from 390 to 750 nm, and its place is only rough.", "r²SCAN puts the filled d bands of Au too high, so any transitions from them begin too low, in a true metal by some tenths of an eV.", "The lowest plasmon is taken as the first energy at which ε₁ rises through zero with an ε₂ under 2, or under 5 if that zero is sharp. The strongest peak of energy loss can lie far higher. Over 8 eV ε₁ often grazes zero, so the plasmon can be many eV wide, and another zero could have counted. Its energy hasn't been tested against measurement."], "values": {"unscreened_plasma_energy_of_free_electrons_eV": 4.39, "lowest_plasmon_eV": 13.22, "interband_onset_eV": null, "reflectance_percent": {"450 nm": 43, "550 nm": 42, "633 nm": 40, "650 nm": 41}, "permittivity_at_633_nm": {"ε1": 4.0, "ε2": 12}, "dip_in_reflectance": {"wavelength_nm": 610, "reflectance_percent": 40}, "interband_ε2": {"0.5 eV": 38, "0.75 eV": 14, "1 eV": 18, "1.25 eV": 14, "1.5 eV": 12, "2 eV": 12, "3 eV": 12, "5 eV": 8.8}, "colour_CIELAB": {"L*": 71, "a*": -2, "b*": -2, "C*": 3}, "sunlight_absorbed_by_an_opaque_piece_percent": 49, "daylight_through_a_10_nm_film_percent": 33, "absorption_of_a_small_sphere_in_water_um2_per_um3": {"400 to 700 nm": 16, "700 to 1350 nm": 9.3}, "mean_interband_ε2_from_800_to_2500_nm": 17}, "structure": {"cell": {"a": 6.752}, "sites": [["Sc", "8c", 0.25, 0.25, 0.25], ["Au", "4a", 0, 0, 0], ["Ga", "4b", 0.5, 0.5, 0.5]], "relaxed_in": "r²SCAN", "starting_structure": "a calculated one from the Alexandria database"}, "ground_state": {"method": "r²SCAN", "program": "dft", "energy_above_hull_meV_per_atom": 26, "magnetic_order": "none"}, "notes_on_the_results": {"notes": ["The mean ε₁ first rises through zero at 1.48 eV, but with an ε₂ of 12 that is too damped to count as a plasmon. The lowest zero that is sharp, or has little loss, is the plasmon at 13.22 eV.", "Up to 8 eV, the mean ε₂ of the transitions between bands has local peaks of 14 at 2.4 eV and 14 at 5.5 eV. It is already over 1 at 0.3 eV, the lowest energy that is looked at, so no onset is given. A clear window, in which it stays under 1 just above the plasmon, is looked for only where the plasmon lies under 5 eV.", "Between 0.5 and 5 eV, a small sphere of it in water absorbs with its most prominent peak at 4.72 eV, where its cross-section for each volume is 49 μm² per μm³ and ε is 0.41 + 8.4i. The sphere's plasmon needs ε₁ near −3.5 and a small ε₂."]}, "run_times": {"this_property": ["r²SCAN single point with independent-particle optics (4 atoms, 9×9×9 k-mesh, 61 bands, k·p interpolation between the k-points): 36 s on 4 vCPUs (Intel Xeon)."]}}